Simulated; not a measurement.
{"material": "amorphous Si₇₂C₂₈ at 2.301 g/cm³", "nominal_atomic_percent": {"C": 28.0, "Si": 72.0}, "how_its_cells_were_made": "Learned potentials (NEPs) cooled 6 melts of about 100 atoms (starting temperature 2900 to 3200 K) at 6.5 to 27 K/ps, at the stated density. Of several coolings of each, the amorphous one of lowest energy was annealed by the learned potential PET-MAD. The amorphous ones were 5 from the NEP fitted to PBEsol. VASP, in r²SCAN+rVV10 without spin, then relaxed each glass's atoms at 0 K. Springs hindered gas molecules from forming while it was hot. The density is an input. So fast a quench leaves far more dangling bonds than a real film has, and the composition may really crystallise or unmix.", "remarks": ["Some of these results are doubtful; see the notes after them."], "cell": "Number 2 of 5. One cell's values scatter about the glass's.", "atoms_in_the_cell": {"C": 28, "Si": 72}, "structure": {"method": "A learned potential's quench, last relaxed in r²SCAN+rVV10 by our DFT code.", "cubic_cell_side_angstrom": 11.939, "positions_angstrom": {"C": [[2.69, 3.71, 8.13], [5.96, 3.24, 0.4], [5.6, 3.59, 9.51], [0.45, 5.22, 9.29], [8.12, 11.4, 11.12], [4.82, 1.96, 7.03], [2.0, 0.92, 6.75], [3.2, 1.69, 0.91], [3.12, 10.91, 11.16], [3.47, 7.88, 11.91], [11.92, 2.25, 8.67], [6.01, 9.6, 0.14], [9.79, 1.55, 1.11], [3.13, 4.36, 11.2], [7.97, 10.57, 10.05], [9.51, 0.56, 7.92], [0.55, 2.99, 11.54], [8.32, 2.3, 10.23], [5.59, 0.75, 11.14], [5.83, 6.04, 11.4], [5.52, 8.32, 9.39], [10.86, 0.42, 10.82], [0.71, 0.07, 1.02], [3.48, 6.52, 9.18], [3.44, 10.36, 1.91], [8.24, 7.6, 10.65], [4.57, 11.28, 8.39], [3.06, 1.63, 9.74]], "Si": [[10.38, 1.02, 6.24], [4.26, 9.46, 8.55], [6.63, 8.85, 1.83], [4.09, 9.63, 0.25], [6.28, 11.02, 7.33], [4.13, 0.14, 10.09], [2.58, 11.82, 0.88], [5.01, 3.67, 6.07], [9.12, 4.06, 10.1], [6.6, 11.38, 0.19], [5.05, 6.89, 8.07], [11.89, 6.33, 10.74], [4.78, 10.43, 5.47], [10.57, 9.09, 0.71], [1.5, 2.45, 5.67], [9.11, 1.53, 4.24], [2.62, 4.92, 1.05], [3.82, 0.33, 6.83], [6.01, 6.45, 1.38], [0.36, 4.64, 0.6], [5.02, 10.36, 3.03], [2.47, 2.59, 11.31], [2.79, 4.25, 6.31], [1.56, 10.12, 10.41], [8.6, 10.82, 8.29], [4.59, 7.2, 10.58], [0.76, 10.16, 4.31], [11.1, 0.6, 9.01], [2.4, 5.0, 9.44], [11.59, 1.48, 0.25], [2.33, 9.05, 2.73], [1.55, 8.02, 6.63], [0.91, 2.38, 3.43], [10.35, 9.18, 8.54], [5.02, 4.38, 11.14], [5.38, 3.22, 3.73], [6.78, 4.08, 1.91], [4.2, 2.74, 8.66], [9.17, 0.98, 11.3], [3.02, 2.91, 2.39], [11.29, 4.25, 2.68], [11.5, 2.98, 6.94], [0.31, 10.59, 8.41], [10.04, 7.96, 10.61], [7.66, 5.96, 10.85], [11.91, 6.47, 3.56], [6.82, 1.45, 4.4], [11.62, 3.59, 9.94], [6.53, 2.37, 10.69], [6.28, 4.69, 8.0], [2.41, 8.05, 8.84], [6.18, 0.32, 2.39], [0.18, 0.09, 2.83], [0.52, 8.01, 1.65], [1.62, 7.93, 11.45], [3.63, 6.99, 1.68], [9.07, 9.63, 2.47], [5.05, 1.65, 0.79], [0.62, 11.58, 6.32], [6.96, 8.95, 10.46], [3.92, 8.43, 6.41], [9.77, 0.12, 2.53], [1.29, 5.94, 5.66], [8.74, 4.46, 7.76], [6.55, 1.31, 6.82], [11.58, 5.4, 7.42], [8.39, 2.07, 8.26], [1.8, 2.01, 8.37], [11.7, 10.92, 11.73], [9.24, 3.0, 2.32], [11.05, 7.82, 6.75], [10.76, 8.54, 4.37]]}}, "density": {"method": "It's an input.", "g_per_cm3": 2.3}, "pressure": {"method": "The static pressure at that density, in r²SCAN+rVV10 by our DFT code.", "known_error": "It was within 1.5 GPa of VASP's in 19 films. It depends on the quench, and isn't a prediction of a deposited film's stress.", "gpa": -5.1}, "thermal_conductivity": {"method": "Calculated by the harmonic theory of Allen and Feldman, in r²SCAN+rVV10 without spin, by our plane-wave PAW DFT code. That relaxed the cell's atoms again at its volume, to 0.003 eV/Å, and found its force constants by perturbation theory, at 500 eV and the k-point (¼, ¼, ¼). They were interpolated to 4×4×4 wavevectors, with the long-ranged forces of the Born charges. A mode's diffusivity sums its couplings to the others by the heat flux, and we gave that sum's delta function a Gaussian's standard deviation of 1.3 meV, which is four spacings of the lower half of the modes. The modes have Bose–Einstein statistics, and the structure is frozen at every temperature. Anharmonicity, the long free paths of sound waves, any electrons' heat and a film's interfaces are left out.", "known_error": "It failed its check, and can read far too low. For 17 films of silicon nitride, silicon and carbon at room temperature, it gave a median 0.7 of the measured value, and 0.4 to 1.0 for eight in ten. It told them apart no better than one constant does. Hydrogenated silicon came out at a third of the measured value, and a bulk diamond-like carbon at under a tenth. Three carbon films read 0.8 to 1.5 at room temperature, and 0.4 to 0.9 at 100 K.", "cautions": ["Some of these results are doubtful; see the notes after them."], "at_300_k_w_per_m_k": 0.736, "along_x_y_and_z_at_300_k_w_per_m_k": [0.75, 0.814, 0.643], "by_temperature_w_per_m_k": {"100 K": 0.378, "150 K": 0.536, "200 K": 0.634, "250 K": 0.695, "300 K": 0.736, "400 K": 0.782, "500 K": 0.806, "600 K": 0.821}, "notes_on_the_results": {"cautions": ["In this cell, halving or doubling the Gaussian changes the value at 100 K by 15%."]}}, "dielectric_response": {"method": "Perturbation theory in r²SCAN+rVV10 by our DFT code, on a shifted 2×2×2 mesh, with the ions' part from the harmonic modes at Γ. One soft mode can dominate that part in a cell.", "known_error": "These weren't checked against measurements, and defect levels in a quenched cell's gap can inflate them. In 16 cells the electronic constant was a median 7% above that of a method in VASP, and the static one 11%.", "electronic_dielectric_constant": 15.0, "static_dielectric_constant": 18.8, "mean_born_charges_e": {"C": -3.06, "Si": 1.19}}, "notes_on_the_results": {"remarks": ["1 of the 6 melts ended with crystallites or stacked layers, and is left out.", "The cells that count have small voids, as 2% of their volume lies over 2.5 Å from any atom."]}, "run_times": ["r²SCAN+rVV10 relaxation, perturbation theory with a field and Allen–Feldman sums in our DFT code (100 atoms): 612 s on 16 vCPUs (AMD EPYC)."]}